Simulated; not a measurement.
{"film": "amorphous InGaZnO₄ (cooled at 3 K/ps)", "defect": "an oxygen vacancy", "method": "Plane-wave PAW DFT in VASP 6.6.1, with the potentials In_d, Ga_d_GW, Zn, O and H, at 450 eV, in a periodic amorphous cell of about 72 metal atoms, made self-consistent at the one k-point (¼, ¼, ¼). Each run begins with a rough one in PBEsol, which in a charged cell gives a BRMIX warning, as it starts from neutral atoms. Every run is a single point at a structure that r²SCAN relaxed in our DFT code, in a cell that a learned potential had quenched. A defect's structure is a minimum from a search about one site. It needn't be the lowest there, nor its charge the stable one. The cell has one defect for about 100 O, and a uniform background cancels any charge. Its O are matched to the perfect film's by the least movement, which also names any vacant site, and a distance from the defect is from the nearest of that site and its H. r²SCAN and LAK are meta-GGAs, and HSE06 is a screened hybrid. A shift is a core electron's binding energy, as XPS sees it, less its element's mean in the perfect cell. An initial-state shift has no hole, and is that of the depth of r²SCAN's 1s level, for the metals too. A shift with the hole comes from the cost in total energy of taking an electron from one atom's O 1s, In 3d, Ga 2p or Zn 2p shell and out of the cell, while the valence electrons relax, without spin, and the atoms and the other core electrons are held. That cost less the 1s level's depth is set against its mean over eight O, or two atoms of that metal, drawn at random from the perfect cell, and the difference is added to the initial-state shift. A defect's cell is aligned with the perfect one on the levels of the half of the atoms that lie furthest from the defect. The atoms described are any hydroxyl's O, the nearest metal to any H on metal and, where electrons are trapped, the nearby metal or pair of metals whose spheres gain most s electrons in r²SCAN. Beside an H, those must also match the metals that hold the electrons in our DFT code. If that leaves no O or no metal, the most changed one is added, which is that within 4 Å whose 1s level the defect moves most, up or down. In, Ga and Zn count as bonded to O within 2.65, 2.35 and 2.5 Å, and to H within 2.45, 2.2 and 2.25, and H to O within 1.3.", "film's_making": "The film is modelled by 8 cubic, periodic and stoichiometric cells of 168 atoms, with no surface and no hydrogen of their own. A learned potential cooled each from a melt, at 3 K/ps from 1,900 to 700 K, at no pressure. r²SCAN relaxed the cells to zero pressure, though a cube keeps a shear stress of about 1 GPa, and aged them: it put a vacancy (neutral, and +2) or a proton at each O, or a hydride beside each metal atom, relaxed, undid that and relaxed again, and kept any form that was over 0.04 eV lower with no O–O or metal–metal bond. A wider search can still find lower ones. A sputtered or ALD film isn't made so, and its structure may differ.", "known_errors": "An initial-state shift can have the wrong sign beside a defect: in our first 450 or so defects, r²SCAN's hole added 0.4 to 1.0 eV at a hydroxyl, and took 0.3 to 1.0 eV from a metal with trapped electrons, 0.2 ± 0.1 from a hydride's metal and 0.1 ± 0.2 from an O beside a vacancy. Beside a charged defect that was alone, with no free carriers, the shifts would be roughly 0.2 eV higher for each positive charge and lower for each negative one, which can be 100% of them, and that isn't added. The few drawn atoms leave the zero of the shifts with a hole unsure by about 0.04 eV, or 8% of a shift of 0.5 eV. In five defects' cells, a cutoff of 600 eV or four k-points moved r²SCAN's shifts by at most 0.01 eV, or 2% of their mean size. Between gases, such shifts were within about 5% of those of PySCF with all electrons, though each metal had only two or three gases. No larger cell was tried, and no second code has repeated a film.", "lab_check": "Against hydroxyls' measured O 1s shifts in eight crystalline hydroxides and oxyhydroxides, r²SCAN's were 14% (0.16 eV) off on average, mostly too small, which passes our bar of 25%. LAK's and HSE06's were 12% off. In amorphous InGaZnO₄, ZnGa₂O₄ and ZnAl₂O₄, seven separations of O 1s from a metal's line, less the same in that metal's own oxide, were 92% (0.23 eV) off in r²SCAN, which misses that bar, though the sources themselves scatter by 0.1 to 0.3 eV. The shifts of metal–metal bonds in GaSe and InSe had the right sign and were 33% too small, but are too few for a test. No shift at a vacancy or a hydride was checked.", "series": "XPS shifts: oxygen vacancies in amorphous InGaZnO₄ (cooled at 3 K/ps)", "cell": {"name": "cell 7, site 75", "atoms_with_no_defect": "In24 Ga24 Zn24 O96", "side_Å": 12.9, "film's_density_g/cm³": 5.88}, "charge": "+2", "metals_about_the_vacant_site_in_the_perfect_film": "In3", "atoms_within_4_Å_of_the_defect_or_described_below,_by_their_numbers_in_this_cell,_xyz_in_Å": "the vacant site: 0.00 0.00 0.00; O 99: -1.77 -0.62 -0.76; In 13: -0.04 -2.02 -0.93; In 15: 0.93 0.77 1.95; In 8: -1.96 1.28 0.22; O 112: -0.23 -0.86 2.58; O 145: 1.89 -1.42 -1.48; Zn 64: 2.56 0.35 -1.09; O 84: 2.64 0.25 0.97; O 147: -0.64 2.22 1.64; O 124: 1.69 2.08 -0.96; O 161: -1.37 2.31 -1.46; O 150: 1.11 -2.81 0.84; O 101: -2.71 -0.07 1.79; Ga 28: -2.85 -1.68 0.71; O 149: -1.63 -3.01 0.13; Ga 31: 0.32 2.97 -1.79; Ga 38: 0.64 -2.57 2.61; Ga 33: -2.54 -1.48 -2.33; O 144: -0.92 -2.07 -3.01; Zn 65: 2.81 -2.75 -0.19; Ga 42: -1.82 -0.02 3.51", "about_this_form": ["The film doesn't go back once this defect is undone, so its changes include a lasting rearrangement."], "atoms": [{"line": "O 1s of atom 147", "is": "the most changed O within 4 Å", "neighbours_(and_how_many_O_each_metal_has)": "Zn at 2.13 Å (4 O), In at 2.16 Å (5 O), In at 2.16 Å (4 O), In at 2.28 Å (5 O)", "from_the_defect_Å": 2.83, "in_the_perfect_film": "Zn at 2.03 Å (4 O), In at 2.16 Å (5 O), In at 2.17 Å (6 O), In at 2.31 Å (5 O)", "moved_from_there_Å": 0.1, "initial-state_shift_in_r²SCAN_eV": 1.15, "of_which_the_change_from_the_perfect_film_eV": 0.6, "shift_with_the_hole_eV": {"r²SCAN": 0.7, "LAK": 0.75, "HSE06": 0.78}}, {"line": "In 3d of atom 13", "is": "the most changed metal within 4 Å", "neighbours": "O at 2.09, 2.13, 2.15, 2.24, 2.25 and 2.26 Å; nearest metal Ga at 2.89 Å", "from_the_defect_Å": 2.22, "in_the_perfect_film": "O at 2.10, 2.11, 2.15, 2.18, 2.19 and 2.26 Å; nearest metal Ga at 2.98 Å", "moved_from_there_Å": 0.21, "initial-state_shift_in_r²SCAN_eV": 0.07, "of_which_the_change_from_the_perfect_film_eV": 0.69, "shift_with_the_hole_eV": {"r²SCAN": -0.02, "LAK": -0.01, "HSE06": 0.01}}], "other_atoms_within_4_Å": {"columns": "the atom (and its neighbours), its distance from the defect in Å, its initial-state shift in r²SCAN, and the change in that from the perfect film, in eV", "rows": ["O 99 (In2Ga2, was InGa2Zn) 2.03 0.57 0.49", "In 15 (4 O, was 5 O) 2.29 0.90 0.63", "In 8 (5 O, was 6 O) 2.35 0.28 0.68", "O 112 (InGa2) 2.73 0.52 -0.09", "O 145 (InZn3) 2.79 0.20 0.53", "Zn 64 (4 O) 2.80 -0.29 0.34", "O 84 (InGaZn) 2.83 0.17 0.57", "O 124 (GaZn2) 2.85 0.06 0.35", "O 161 (InGaZn) 3.06 -0.14 0.15", "O 150 (InGa2Zn) 3.13 0.19 0.09", "O 101 (In2Ga2) 3.24 0.32 -0.17", "Ga 28 (5 O) 3.39 0.34 0.11", "O 149 (InGa2Zn, was InGaZn) 3.43 -0.42 -0.07", "Ga 31 (4 O) 3.49 -0.43 0.01", "Ga 38 (4 O) 3.72 0.32 0.07", "Ga 33 (4 O) 3.75 0.21 0.39", "O 144 (In2GaZn) 3.77 0.66 0.48", "Zn 65 (4 O) 3.93 -0.17 0.12", "Ga 42 (5 O, was 4 O) 3.96 0.29 -0.28"]}, "initial-state_shifts_in_r²SCAN_of_the_cell's_95_O": {"mean_change_from_the_perfect_film_of_the_11_within_4_Å_eV": 0.27, "greatest_eV": {"here": 1.15, "at_the_same_sites_in_the_perfect_film": 0.86}, "number_over_+0.8_eV": {"here": 3, "at_the_same_sites_in_the_perfect_film": 2}}, "rough_addition_to_the_shifts_beside_the_defect_if_it_were_alone,_with_no_background_or_free_carriers,_as_a_point_charge_in_the_film's_calculated_static_permittivity_eV": 0.41, "mean_seconds_for_one_hole_on_16_vCPUs,_with_the_last_two_starting_from_r²SCAN's_orbitals": {"the start in PBEsol": 290, "r²SCAN": 420, "LAK": 525, "HSE06": 2992}, "run_times": ["r²SCAN ground state, with core levels and field gradients, in VASP, 2 runs (167 to 168 atoms): 510 to 1,044 s each on 16 vCPUs (Intel Xeon).", "single points with a core hole in r²SCAN, then LAK, then HSE06, in VASP, 2 runs (167 atoms): 3,550 to 4,910 s each on 16 vCPUs (AMD EPYC).", "LAK ground state, with core levels and field gradients, in VASP (167 atoms): 598 s on 16 vCPUs (Intel Xeon).", "HSE06 ground state, with core levels and field gradients, in VASP (167 atoms): 3,167 s on 16 vCPUs (Intel Xeon)."]}